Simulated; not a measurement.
{"material": "amorphous SiO₂/largely crystalline HfO₂ with an oxide layer of 50% W and 50% Yb, at 10.9×10¹⁴ cations/cm²", "family": "thinner and thicker dipole layers between amorphous silica and largely crystalline hafnia", "design": {"dopant": "Yb", "codopant": "W", "share": 50, "cations": 12}, "added_cations_1e14_per_cm2": {"W": 5.44, "Yb": 5.44}, "method": "Learned potentials made this structure. NEP89 quenched the two films, and PET-MAD relaxed them, and then, with every mass set to 25 u, melted the middle of the stack at 5000 K, held it at 3200 K for 4.5 ps, cooled it to 1400 K in 9 ps and then to 100 K, and relaxed it. r²SCAN in VASP at 420 eV (PAW, Γ point, dipole correction) then relaxed it for up to 12 steps, towards 0.12 eV/Å. Atoms tagged 0 stayed where the potentials put them, and those tagged 2 moved as one body. A threshold shift is the vacuum step of a blank, which is the same stack with a layer of HfO₂, less this stack's. The learned potential is poor for open 4f shells, so it melted Lu in place of Yb, and only the DFT relaxation tells the two apart. There Yb is trivalent, with its 4f electrons held in the core, so their levels are left out of the gap. Our DFT code has no PAW file of Eu, Gd or Yb with 4f in the core, so VASP calculated these cells. The undoped ones are our DFT code's. The blank's layer has as many cations as this one. What HSE06 adds to the blank is taken from a blank with eight. No cell was tested for whether bonds still join the silica to the hafnia.", "check_against_measurements": "At this dose the method failed its check. With La, Al and Y, mean shifts from the blank were 0.37 V off, where predicting no shift gives 0.29, though the three came out in the measured order. From the stack with no layer, which wasn't the check's zero, they were 0.20 V off. The measured values were interpolated or scaled from other doses, and the other elements and quantities are unchecked at this one. No measured shift was compared for W. No measured shift was compared for Yb.", "limits": "There is no silicon channel, gate metal or fixed charge, and the layer was put at the interface by hand. The potentials have no explicit long-range electrostatics. PET-MAD's energies favour large dipoles more than r²SCAN's do, so it probably exaggerates differences between layers. The slab's free faces can set its gap. The melt's height is fixed by an assumed volume for each oxide, which the added thickness mostly repeats.", "note": "This is one small glass. Its step scatters from glass to glass by 0.6 to 1.2 V, depending on the layer, so only the mean of many is a prediction. A state's shares are of its weight inside VASP's PAW spheres, and another division would give other shares.", "zero_of_the_shifts": "The blank only adds HfO₂ to HfO₂, which should shift nothing, yet its vacuum step lies 0.41 ± 0.05 V from that of the stack with no layer, for an unknown cause. So the zero of these shifts is unsure by about that much, and those from the blank were mostly more negative than the measured ones. This layer's mean shift is negative from the blank and positive from the stack with no layer, so the calculation doesn't show which way it moves a threshold.", "threshold_shift_of_all_cells_V": {"mean": -0.281, "standard_error": 0.092, "cells": 128, "mean_from_the_stack_with_no_layer": 0.129}, "r2SCAN": {"vacuum_step_hafnia_less_silica_eV": -0.096, "slab_gap_eV": 2.771, "highest_filled_state_shares": {"O": 0.95, "Si": 0.0, "Hf": 0.05, "Yb": 0.0, "W": 0.0}, "lowest_empty_state_shares": {"O": 0.18, "Si": 0.0, "Hf": 0.02, "Yb": 0.08, "W": 0.72}, "threshold_shift_V": -1.991, "largest_force_left_eV_per_angstrom": 0.115, "dopants": {"W": {"effective_coordination_number": 4.37, "oxygen_bond_angstrom": 1.832, "share_of_its_oxygens_on_Si": 0.0, "share_of_its_oxygens_on_Hf": 0.46}, "Yb": {"effective_coordination_number": 5.22, "oxygen_bond_angstrom": 2.182, "share_of_its_oxygens_on_Si": 0.33, "share_of_its_oxygens_on_Hf": 0.3}}, "Si_O_Si_bridges": 44, "oxygens_on_one_Si": 8, "O_O_bonds": 0}, "structure_from_the_learned_potentials": {"cell_angstrom": [10.5, 10.5, 32.0], "elements": "O O Si O Si O O O O O Si Si O O O O O O O Si O O Si O O O O O Si O O O O Si O Si O Si O O Si O O O Si O O O Si O Si Si Si Si Si O O O O O O O O O Si Si Si Si O Si O Si O O O Hf O O O O O O O Hf Hf O O O O O Hf Hf O O O O O O Hf Hf O O Hf O Hf O O Hf Hf O Hf Hf O O Hf O Hf O O Hf O O O O O O Hf O Hf O O Hf O O O Hf O Hf Hf O O Hf Hf O Yb O Yb O O O O Yb Yb O O O O W O O W O Yb O W W O O O O Yb O O W O W O O O O O O O", "tags": "111011001000011111000100110010101011101010011011010000000011000001111111212212121112222111212211112111111221122112221222212122221122111211222112111111111111111111111111111111111111111", "positions_angstrom": [[3.099, 3.661, 11.796], [10.238, 4.632, 9.763], [1.267, 0.689, 9.518], [2.556, 7.418, 8.936], [7.049, 9.904, 13.85], [7.424, 2.983, 15.405], [2.048, 0.667, 8.109], [3.734, 3.728, 6.175], [1.203, 9.637, 10.021], [0.396, 8.59, 7.891], [4.088, 7.032, 8.585], [5.14, 9.681, 7.056], [4.251, 5.845, 7.498], [8.246, 9.045, 13.127], [3.721, 9.83, 11.426], [5.525, 2.532, 11.586], [0.312, 7.222, 10.16], [0.929, 5.338, 11.937], [7.866, 5.01, 7.786], [4.957, 4.532, 6.86], [5.914, 10.472, 8.258], [8.316, 10.4, 9.441], [1.022, 4.642, 8.749], [4.654, 8.32, 7.796], [3.436, 1.425, 13.007], [6.226, 9.173, 10.427], [7.579, 8.41, 8.087], [7.849, 2.363, 8.526], [8.236, 2.399, 14.144], [9.134, 9.117, 6.014], [1.37, 10.325, 12.835], [1.551, 3.405, 7.837], [8.165, 1.903, 11.054], [1.189, 8.236, 9.239], [5.876, 10.33, 12.809], [10.274, 5.867, 10.889], [5.364, 7.884, 12.327], [7.139, 3.821, 8.606], [3.372, 6.195, 11.913], [9.204, 5.132, 5.643], [2.4, 5.03, 11.357], [6.347, 9.361, 5.981], [3.873, 10.435, 6.383], [2.29, 4.96, 9.728], [5.239, 9.385, 11.689], [7.524, 7.031, 5.9], [7.107, 4.131, 10.225], [7.768, 0.824, 14.103], [2.306, 0.413, 6.525], [2.145, 1.322, 10.721], [7.704, 5.474, 6.238], [7.001, 9.549, 9.081], [0.225, 5.644, 6.031], [2.143, 3.384, 6.295], [7.676, 8.526, 6.461], [5.615, 3.677, 8.076], [6.231, 4.824, 5.831], [2.024, 1.841, 5.792], [4.944, 6.65, 9.956], [10.325, 1.456, 9.44], [0.423, 7.21, 5.575], [0.58, 5.734, 7.625], [1.295, 9.807, 5.86], [1.266, 4.502, 5.466], [0.193, 8.676, 6.3], [4.926, 6.469, 11.605], [7.068, 3.059, 11.448], [8.703, 1.448, 9.578], [7.547, 3.406, 12.983], [4.223, 2.786, 12.517], [4.591, 3.399, 13.96], [2.593, 0.396, 12.008], [9.252, 6.974, 24.699], [3.567, 1.437, 18.77], [7.502, 9.727, 26.473], [5.755, 8.438, 26.093], [3.908, 0.261, 22.87], [2.256, 4.454, 24.509], [7.588, 0.054, 22.886], [4.006, 2.044, 26.532], [1.932, 0.607, 20.747], [3.124, 3.094, 21.158], [6.824, 0.469, 17.698], [9.258, 3.195, 26.097], [0.504, 0.61, 24.999], [5.76, 4.446, 24.512], [0.508, 2.044, 26.526], [4.254, 6.572, 18.458], [0.446, 0.489, 22.806], [5.903, 1.661, 21.585], [9.253, 8.439, 26.092], [9.338, 9.655, 22.337], [3.999, 9.728, 26.467], [7.503, 7.286, 26.52], [2.89, 8.67, 20.654], [6.79, 8.342, 18.64], [3.853, 5.698, 22.911], [0.592, 8.51, 22.08], [7.504, 5.855, 24.993], [5.624, 9.693, 16.842], [8.234, 2.949, 22.323], [2.226, 5.74, 20.72], [5.021, 8.137, 19.79], [0.431, 3.365, 21.905], [2.176, 9.863, 22.294], [4.001, 7.288, 26.519], [4.004, 4.484, 26.465], [2.177, 4.604, 22.316], [0.338, 1.752, 20.7], [0.5, 9.73, 26.464], [4.002, 5.857, 24.993], [7.766, 10.176, 19.401], [7.652, 5.925, 22.858], [7.508, 2.042, 26.534], [4.005, 0.61, 25.005], [0.506, 4.485, 26.46], [5.715, 6.134, 22.323], [5.758, 9.697, 24.514], [2.255, 6.977, 24.695], [5.758, 3.192, 26.1], [2.257, 1.724, 24.711], [5.895, 9.99, 20.301], [5.754, 6.971, 24.703], [6.097, 6.467, 20.363], [2.252, 9.7, 24.509], [9.256, 4.449, 24.51], [2.257, 3.196, 26.095], [5.757, 1.721, 24.718], [8.038, 6.757, 19.875], [4.588, 0.572, 15.999], [9.255, 1.725, 24.713], [7.506, 0.607, 25.006], [0.554, 5.697, 22.915], [5.252, 8.158, 21.993], [0.693, 1.024, 18.57], [2.253, 8.44, 26.088], [10.215, 7.226, 16.136], [5.719, 10.136, 22.31], [0.503, 5.859, 24.987], [7.509, 4.483, 26.468], [9.248, 9.7, 24.512], [9.325, 4.776, 22.201], [1.077, 7.276, 20.528], [0.504, 7.289, 26.515], [7.075, 2.627, 17.58], [7.468, 4.832, 17.143], [7.682, 6.959, 12.99], [6.52, 9.076, 15.118], [1.599, 9.575, 16.803], [5.735, 4.228, 21.62], [5.977, 5.565, 12.458], [3.575, 2.23, 15.519], [6.16, 4.619, 14.774], [10.152, 4.431, 16.66], [8.314, 8.58, 20.86], [4.221, 9.168, 18.177], [8.916, 6.152, 11.641], [6.967, 3.001, 21.053], [7.744, 1.955, 19.615], [9.81, 6.338, 20.795], [8.943, 5.698, 16.558], [4.855, 3.719, 16.553], [9.99, 0.098, 13.639], [0.264, 3.374, 19.22], [4.057, 5.475, 17.053], [0.285, 2.527, 17.62], [9.798, 2.185, 13.963], [0.874, 8.202, 18.785], [8.123, 5.955, 14.842], [9.17, 2.048, 17.12], [2.36, 9.96, 18.838], [8.962, 6.627, 18.131], [8.076, 4.645, 20.433], [10.473, 8.856, 16.948], [5.669, 3.288, 19.233], [3.912, 2.972, 19.542], [3.129, 4.135, 18.491], [2.516, 5.648, 16.342], [9.884, 9.807, 15.534], [9.384, 0.374, 20.702], [9.228, 9.535, 18.082], [5.155, 6.226, 15.817], [1.636, 2.476, 16.416]]}, "structure_after_r2SCAN": {"cell_angstrom": [10.5, 10.5, 32.0], "elements": "O O Si O Si O O O O O Si Si O O O O O O O Si O O Si O O O O O Si O O O O Si O Si O Si O O Si O O O Si O O O Si O Si Si Si Si Si O O O O O O O O O Si Si Si Si O Si O Si O O O Hf O O O O O O O Hf Hf O O O O O Hf Hf O O O O O O Hf Hf O O Hf O Hf O O Hf Hf O Hf Hf O O Hf O Hf O O Hf O O O O O O Hf O Hf O O Hf O O O Hf O Hf Hf O O Hf Hf O Yb O Yb O O O O Yb Yb O O O O W O O W O Yb O W W O O O O Yb O O W O W O O O O O O O", "tags": "111011001000011111000100110010101011101010011011010000000011000001111111212212121112222111212211112111111221122112221222212122221122111211222112111111111111111111111111111111111111111", "positions_angstrom": [[3.146, 3.692, 11.796], [10.234, 4.626, 9.758], [1.27, 0.696, 9.517], [2.556, 7.418, 8.936], [7.106, 10.034, 13.793], [7.501, 3.125, 15.329], [2.048, 0.667, 8.109], [3.734, 3.728, 6.175], [1.207, 9.644, 10.011], [0.396, 8.59, 7.891], [4.088, 7.032, 8.585], [5.14, 9.681, 7.056], [4.251, 5.845, 7.498], [8.293, 9.183, 13.03], [3.746, 9.898, 11.358], [5.57, 2.578, 11.584], [0.327, 7.214, 10.156], [0.925, 5.324, 11.935], [7.866, 5.01, 7.786], [4.957, 4.532, 6.86], [5.914, 10.472, 8.258], [8.313, 10.409, 9.428], [1.022, 4.642, 8.749], [4.654, 8.32, 7.796], [3.5, 1.455, 12.966], [6.245, 9.15, 10.425], [7.579, 8.41, 8.087], [7.849, 2.363, 8.526], [8.315, 2.523, 14.088], [9.134, 9.117, 6.014], [1.416, 10.354, 12.793], [1.551, 3.405, 7.837], [8.186, 1.927, 11.046], [1.189, 8.236, 9.239], [5.91, 10.394, 12.756], [10.277, 5.863, 10.886], [5.308, 7.946, 12.331], [7.139, 3.821, 8.606], [3.362, 6.224, 11.908], [9.204, 5.132, 5.643], [2.406, 5.038, 11.364], [6.347, 9.361, 5.981], [3.873, 10.435, 6.383], [2.287, 4.963, 9.73], [5.245, 9.432, 11.672], [7.524, 7.031, 5.9], [7.13, 4.166, 10.205], [7.808, 0.965, 14.001], [2.306, 0.413, 6.525], [2.141, 1.363, 10.7], [7.704, 5.474, 6.238], [7.001, 9.549, 9.081], [0.225, 5.644, 6.031], [2.143, 3.384, 6.295], [7.676, 8.526, 6.461], [5.615, 3.677, 8.076], [6.231, 4.824, 5.831], [2.024, 1.841, 5.792], [4.945, 6.67, 9.954], [10.325, 1.452, 9.415], [0.423, 7.21, 5.575], [0.58, 5.734, 7.625], [1.295, 9.807, 5.86], [1.266, 4.502, 5.466], [0.193, 8.676, 6.3], [4.914, 6.519, 11.611], [7.105, 3.107, 11.435], [8.708, 1.454, 9.575], [7.619, 3.522, 12.926], [4.272, 2.824, 12.529], [4.672, 3.47, 13.945], [2.635, 0.454, 11.985], [9.427, 7.298, 24.553], [3.602, 1.84, 18.468], [7.678, 10.05, 26.326], [5.93, 8.761, 25.946], [4.073, 0.581, 22.74], [2.432, 4.778, 24.363], [7.767, 0.382, 22.753], [4.182, 2.368, 26.385], [2.137, 0.911, 20.621], [3.213, 3.404, 20.983], [7.04, 0.735, 17.611], [9.434, 3.519, 25.951], [0.679, 0.934, 24.852], [5.936, 4.769, 24.366], [0.683, 2.368, 26.38], [4.505, 6.963, 18.298], [0.634, 0.814, 22.668], [6.053, 1.999, 21.517], [9.428, 8.762, 25.945], [9.51, 9.984, 22.203], [4.175, 10.052, 26.321], [7.679, 7.61, 26.373], [3.04, 8.968, 20.532], [6.894, 8.713, 18.5], [4.019, 6.025, 22.779], [0.753, 8.852, 21.946], [7.679, 6.178, 24.846], [5.856, 9.904, 16.833], [8.383, 3.304, 22.206], [2.403, 6.057, 20.613], [5.175, 8.508, 19.711], [0.59, 3.704, 21.802], [2.358, 10.174, 22.163], [4.177, 7.612, 26.372], [4.18, 4.807, 26.318], [2.337, 4.928, 22.197], [0.539, 2.058, 20.628], [0.675, 10.053, 26.317], [4.178, 6.181, 24.846], [7.949, 10.517, 19.315], [7.818, 6.257, 22.72], [7.684, 2.366, 26.387], [4.18, 0.934, 24.858], [0.681, 4.808, 26.314], [5.876, 6.476, 22.207], [5.933, 10.02, 24.368], [2.43, 7.3, 24.548], [5.934, 3.516, 25.953], [2.432, 2.048, 24.564], [6.085, 10.328, 20.214], [5.929, 7.294, 24.556], [6.271, 6.854, 20.262], [2.427, 10.024, 24.363], [9.432, 4.773, 24.363], [2.432, 3.52, 25.949], [5.933, 2.045, 24.571], [8.2, 7.068, 19.767], [4.888, 0.827, 15.946], [9.43, 2.048, 24.567], [7.681, 0.931, 24.86], [0.73, 6.036, 22.77], [5.395, 8.507, 21.89], [0.806, 1.302, 18.516], [2.428, 8.764, 25.942], [10.396, 7.418, 16.018], [5.894, 10.477, 22.21], [0.679, 6.183, 24.841], [7.684, 4.806, 26.321], [9.424, 10.023, 24.366], [9.495, 5.099, 22.067], [1.242, 7.576, 20.44], [0.68, 7.612, 26.368], [7.183, 2.871, 17.486], [7.656, 5.029, 17.044], [7.699, 7.101, 12.911], [6.639, 9.212, 15.08], [1.675, 9.885, 16.69], [5.859, 4.597, 21.457], [6.009, 5.651, 12.441], [3.754, 2.436, 15.643], [6.258, 4.748, 14.683], [10.34, 4.7, 16.616], [8.492, 8.9, 20.736], [4.365, 9.554, 18.122], [8.916, 6.197, 11.608], [7.102, 3.344, 20.936], [7.871, 2.259, 19.521], [9.976, 6.644, 20.649], [9.096, 5.949, 16.429], [5.006, 4.017, 16.479], [10.027, 0.189, 13.549], [0.433, 3.662, 19.169], [4.239, 5.838, 16.924], [0.405, 2.816, 17.552], [9.871, 2.289, 13.885], [1.032, 8.45, 18.672], [8.245, 6.105, 14.712], [9.279, 2.337, 17.056], [2.475, 10.263, 18.718], [8.98, 6.99, 17.955], [8.226, 4.979, 20.306], [10.592, 9.068, 16.89], [5.785, 3.564, 19.125], [4.002, 3.324, 19.362], [3.276, 4.588, 18.367], [2.702, 6.119, 16.212], [9.897, 9.945, 15.449], [9.56, 0.716, 20.6], [9.394, 9.818, 18.034], [5.363, 6.457, 15.629], [1.748, 2.726, 16.333]]}, "run_times": ["melt and quench of 2 cells with the learned potential PET-MAD, 64 runs (183 atoms): 2,363 to 5,221 s each on 4 vCPUs (AMD EPYC, Intel Xeon).", "r²SCAN relaxation in VASP, 128 runs (183 atoms): 1,918 to 6,652 s each on 16 vCPUs (AMD EPYC, Intel Xeon).", "HSE06 single point in VASP, 4 runs (183 atoms): 1,917 to 3,871 s each on 16 vCPUs (AMD EPYC)."]}